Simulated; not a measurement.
{"formula": "K4HgP2", "space_group": "R-3m", "property": "large polarons", "method": {"name": "r²SCAN+rVV10, by Fröhlich's model and Feynman's solution of it, from the band masses, the Born charges and the vibrations at Γ, with the response to a field in r²SCAN", "program": "dft", "known_error": "In our tests on six simple semiconductors and halides, the electrons' coupling lay within 20% of the value that follows from measurements in five (listed by Devreese, arXiv:cond-mat/0004497) and was half of it in CuCl (whose measured phonon we took from memory), and holes, edges of d or f bands and compounds of Pb, Bi or Po weren't tested."}, "notes": ["Spin–orbit coupling is left out. Where an edge is made of the levels of Hg, other than s levels, it can change that carrier's mass severalfold, and the other values change with the mass.", "Masses are in electron masses, at the polar phonons' energy from each band edge, and α is the Fröhlich coupling. The model leaves out short-range forces, which can trap a carrier whatever its α.", "Here k is in the reciprocal vectors of the cell that is given.", "The remaining notes are on the crystal's structure and ground state.", "The gap in r²SCAN+rVV10 is typically 20 to 30% too narrow, by our tests."], "caution": "Some of these results are doubtful; see the notes after them.", "values": {"electron_frohlich_coupling": 1.32, "electron_polaron_binding_meV": 30, "electron_polaron_mass_m_e": 0.39, "hole_frohlich_coupling": 4.25, "hole_polaron_binding_meV": 101, "hole_polaron_mass_m_e": null, "mean_longitudinal_polar_phonon_meV": 22}, "structure": {"cell": {"a": 5.606, "c": 26.972}, "sites": [["K", "6c", 0, 0, 0.2072], ["K", "6c", 0, 0, 0.3893], ["Hg", "3a", 0, 0, 0], ["P", "6c", 0, 0, 0.0885]], "relaxed_in": "r²SCAN+rVV10", "starting_structure": "a measured one from the Crystallography Open Database"}, "ground_state": {"method": "r²SCAN+rVV10", "program": "dft", "energy_above_hull_meV_per_atom": 0, "magnetic_order": "none"}, "notes_on_the_results": {"notes": ["ε∞ is 4.46 and ε₀ is 7.56, and 1/ε∞ − 1/ε₀, as a mean over directions, is 0.0926. The longitudinal polar modes that screen most lie between 9 and 44 meV. One mean stands for them only roughly.", "Electrons, at Γ: the conductivity mass is 0.31, and α uses ⟨√m⟩² = 0.31. Summed over the polar modes, α is 1.32, and with a mean phonon of 22 meV the length √(ħ/2mω) is 23.4 Å. The polaron is bound by 29.9 meV, and its mass is 0.39.", "Holes, at the zone-boundary point k = (0, 0.5, 1): the conductivity mass is 2.4, and α uses ⟨√m⟩² = 3.3. Summed over the polar modes, α is 4.25, and with a mean phonon of 22 meV the length √(ħ/2mω) is 7.2 Å. The polaron is bound by 101 meV, and its mass is 14. With the band's anisotropy, the coupling is taken to add to the polaron's mass as α = 5.73 would in a round band. By direction and band, the masses run from about 1.1 to 14 or more, so one mass stands for them only roughly. The polaron's mass counts as no value, since at so strong a coupling it rises steeply with any error in α, and the carrier may trap itself.", "With so narrow a calculated gap, ε∞ and a light band's mass can be far off, and the polarons' values with them."]}, "run_times": {"this_property": ["r²SCAN+rVV10 finite-difference Γ-point phonons with their ground state (7 atoms, 108 k-points): 19 s on 16 vCPUs (AMD EPYC).", "r²SCAN DFPT permittivity and Born charges with their ground state (7 atoms, 108 k-points, further k-points of its own for the field's response): 17 s on 16 vCPUs (AMD EPYC).", "r²SCAN+rVV10 single point with band energies (7 atoms, 32 k-points, bands at 56 k-points): 12 s on 4 vCPUs (AMD EPYC).", "r²SCAN+rVV10 single point with band energies (7 atoms, 32 k-points, bands at 98 k-points): 6 s on 16 vCPUs (AMD EPYC).", "Together these used 12 vCPU-minutes."]}}